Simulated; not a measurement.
{"formula": "Cu3Zn7", "space_group": "C2/m", "property": "electric field gradients and quadrupole couplings", "method": {"name": "r²SCAN", "program": "dft", "known_error": "In our tests on 74 crystals, 83 quadrupole couplings of various elements lay typically 10% from the measured ones, and within 25% four times in five, though small ones can be far off."}, "notes": ["The gradients are for atoms at rest. Vzz is the tensor's principal value of largest size. A coupling is the size of eQVzz/h, for the isotope's tabulated quadrupole moment Q (Stone, IAEA, INDC(NDS)-0833, 2021). A site's number counts its element's sites in the structure's order."], "caution": "Some of these results are doubtful; see the notes after them.", "values": {"sites": {"Cu1": {"Vzz_1e21_V_per_m2": 0.19, "asymmetry": 0.32, "Vzz_axis": "at 40° to its shortest bond (to Zn)", "isotope": "63Cu", "quadrupole_coupling_size_MHz": 0.996, "highest_NQR_line_MHz": 0.506}, "Cu2": {"Vzz_1e21_V_per_m2": 0.7, "asymmetry": 0.03, "Vzz_axis": "at 46° to its shortest bond (to Zn)", "isotope": "63Cu", "quadrupole_coupling_size_MHz": 3.7, "highest_NQR_line_MHz": 1.85}, "Zn1": {"Vzz_1e21_V_per_m2": 0.92, "asymmetry": 0.99, "isotope": "67Zn", "quadrupole_coupling_size_MHz": 2.71, "highest_NQR_line_MHz": 0.717}, "Zn2": {"Vzz_1e21_V_per_m2": -0.7, "asymmetry": 0.26, "isotope": "67Zn", "quadrupole_coupling_size_MHz": 2.06, "highest_NQR_line_MHz": 0.609}, "Zn3": {"Vzz_1e21_V_per_m2": 0.64, "asymmetry": 0.22, "isotope": "67Zn", "quadrupole_coupling_size_MHz": 1.88, "highest_NQR_line_MHz": 0.559}, "Zn4": {"Vzz_1e21_V_per_m2": 1.24, "asymmetry": 0.06, "isotope": "67Zn", "quadrupole_coupling_size_MHz": 3.64, "highest_NQR_line_MHz": 1.09}}}, "structure": {"cell": {"a": 13.466, "b": 3.757, "c": 5.248, "beta": 102.57}, "sites": [["Cu", "2a", 0, 0, 0], ["Cu", "4i", 0.199, 0, 0.6018], ["Zn", "2c", 0, 0, 0.5], ["Zn", "4i", 0.201, 0, 0.1083], ["Zn", "4i", 0.3968, 0, 0.695], ["Zn", "4i", 0.4, 0, 0.197]], "relaxed_in": "r²SCAN", "starting_structure": "a calculated one from the Alexandria database"}, "ground_state": {"method": "r²SCAN", "program": "dft", "energy_above_hull_meV_per_atom": 43, "magnetic_order": "none"}, "notes_on_the_results": {"notes": ["By Löwdin's projections, Cu1's d orbitals hold 9.81 electrons, and dxy + dx²−y² − (dxz + dyz)/2 − dz² is 0.00, with z along the axis of Vzz; Cu2's d orbitals hold 9.82 electrons, and dxy + dx²−y² − (dxz + dyz)/2 − dz² is 0.00, with z along the axis of Vzz. These counts move charge from anions to cations, so they compare only between sites with like neighbours, and to about 0.03 electron. A positive imbalance makes Vzz more positive, but uneven p orbitals, which aren't counted, often outweigh it.", "At Zn1, Zn2, Zn3 and Zn4, a coarser mesh of k-points may change the gradient by up to a quarter, or by 0.04 × 10²¹ V/m² where it is small.", "Where the asymmetry is near 1, Vzz's sign and axis say little."]}, "run_times": {"this_property": ["r²SCAN single point with electric field gradients, 2 runs (10 atoms): 28 s (1,500 k-points) and 64 s (3,456 k-points) on 16 vCPUs (AMD EPYC).", "r²SCAN single point (10 atoms, 800 k-points): 21 s on 16 vCPUs (AMD EPYC).", "Together these used 30 vCPU-minutes."]}}